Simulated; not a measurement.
{"formula": "Yb3AuO6", "space_group": "P-1", "property": "magnetic ground state among collinear orders", "method": {"name": "r²SCAN", "program": "dft", "known_error": "On compounds of Ce, Yb and the actinides in our tests, it told rightly whether a magnet has a net moment or is an antiferromagnet in 29 of 41, and gave moments to 30 of 43 that have no magnetic order. Its competing phases and elements may have used any of our builds. Put on one zero, their energies agreed within 0.13 meV per atom in nine of ten, but about one magnetic run in fifty ended in another state."}, "notes": ["The moments are spins alone, and a site's is that within a sphere whose radius is about 0.4 of its atom's shortest bond.", "A label such as Yb1 counts that element's sites, in the structure's order.", "The values with spin–orbit coupling rest on a further run, with no atom moved and the spins started along c. All the others leave it out.", "r²SCAN binds trivalent Yb too weakly, by about 0.6 eV for each Yb atom beyond its usual error, and divalent YbCl₂ by 0.4, in our tests against measurement. It also puts Yb's filled 4f levels too high, which narrows the gap of a compound of divalent Yb or closes it.", "Beside the open 4f shell of trivalent Ce, Eu or Yb, the gap in r²SCAN usually opens at the 4f levels, and was 4 to 8 times too narrow in our tests on five oxides.", "With spin–orbit coupling a gap in r²SCAN is usually too narrow, so it needn't be nearer the real one than the gap without."], "caution": "Some of these results are doubtful; see the notes after them.", "structure": {"cell": {"a": 3.513, "b": 5.464, "c": 6.934, "alpha": 89.83, "beta": 77.19, "gamma": 88.88}, "sites": [["Yb", "1a", 0, 0, 0], ["Yb", "2i", 0.3868, 0.5305, 0.264], ["Au", "1b", 0, 0, 0.5], ["O", "2i", 0.1268, 0.2025, 0.7154], ["O", "2i", 0.1686, 0.6824, 0.6056], ["O", "2i", 0.4781, 0.2558, 0.03]], "relaxed_in": "r²SCAN", "starting_structure": "a guess, made by putting other elements into another crystal's structure, and relaxing or resizing it with learned potentials"}, "values": {"magnetic_order": "antiferromagnetic", "kind_of_order_is_decided_in_this_method": false, "net_moment_μB_per_formula_unit": 0.0, "site_moments_μB": {"Yb1": [0.91, -0.91], "Yb2": [0.92, -0.92]}, "with_spin_orbit": {"sizes_of_spin_moments_μB": {"Yb": 0.84}}, "without_it_on_the_same_k_points": {"sizes_of_spin_moments_μB": {"Yb": 0.92}}, "list_of_orders": [{"order": "the ground state's order (spins opposed in none of the Yb1–Yb1 pairs at 3.51 Å, none of the Yb2–Yb2 pairs at 3.51 Å, all at 3.55 Å, none of the Yb1–Yb2 pairs at 3.57 Å and all of the Yb2–Yb2 pairs at 3.59 Å)", "energy_meV_per_magnetic_atom": -0.4}, {"order": "spins opposed in none of the Yb1–Yb1 pairs at 3.51 Å, none of the Yb2–Yb2 pairs at 3.51 Å, all at 3.55 Å, none of the Yb1–Yb2 pairs at 3.57 Å and none of the Yb2–Yb2 pairs at 3.59 Å", "energy_meV_per_magnetic_atom": -0.2}, {"order": "spins opposed in none of the Yb1–Yb1 pairs at 3.51 Å, none of the Yb2–Yb2 pairs at 3.51 Å, all at 3.55 Å, all of the Yb1–Yb2 pairs at 3.57 Å and none of the Yb2–Yb2 pairs at 3.59 Å", "energy_meV_per_magnetic_atom": 0.0}, {"order": "parallel spins", "energy_meV_per_magnetic_atom": 0}, {"order": "spins opposed in all of the Yb1–Yb1 pairs at 3.51 Å, all of the Yb2–Yb2 pairs at 3.51 Å, none at 3.55 Å, none of the Yb1–Yb2 pairs at 3.57 Å and none of the Yb2–Yb2 pairs at 3.59 Å", "energy_meV_per_magnetic_atom": 0.3}]}, "ground_state": {"method": "r²SCAN", "program": "dft", "energy_above_hull_meV_per_atom": 0}, "notes_on_the_results": {"notes": ["By their coarse meshes of k-points, the list's energies can be several meV off.", "The lowest orders that were compared lie within 1 meV per magnetic atom of each other, so in this method the crystal would order only below about 10 K, if at all, unless other pairs of spins couple more strongly.", "The magnetic order is undecided, since the lowest states are too close to rank with confidence. One of them has a net moment of 3.0 μB per formula unit, and the values are for another. Spins are parallel out to 3.51 Å, and opposed in all of the Yb2–Yb2 pairs at 3.55 Å and in none of the Yb1–Yb2 pairs at 3.57 Å. The spins form alternating (012) layers, 2.9 Å apart.", "This is the lowest state found from 18 collinear starts. The list's distances and energies, per Yb, are from rougher runs with fewer k-points, on the structure relaxed from parallel spins. With the full k-points, and relaxed only where that promised a gain, this state lies 0.4 meV per Yb below parallel spins. Relaxing this order promised next to no gain, so its structure is the one to which the parallel start relaxed. The gap depends on the order: in r²SCAN and on the same k-points, another state, with a net moment of 3.0 μB per formula unit, has a gap that is 0.10 eV narrower. The list leaves out further states, from +0.2 up."]}}